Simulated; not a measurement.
{"formula": "Ti", "space_group": "Fmmm", "property": "surface energy and work function", "of": {"face": "(0 1 0)", "termination": "Ti, with Ti at 2.16 Å beneath it as cut"}, "method": {"name": "r²SCAN on a slab", "program": "dft", "known_error": "In our r²SCAN tests on four faces of Fe and Ni, work functions were 0.25 to 1.0 eV too low, and Fe's mean surface energy matched measurement; other magnets' are untested."}, "notes": ["The slab was started in the crystal's magnetic order, and no other was tried at the face.", "The surface stress is rough: in our test on one face of a metal, it went from 0.8 to 1.9 N/m with the mesh and the thickness.", "The moments are sizes, for each element's outermost atoms, however deep those lie. Each is within a sphere whose radius is about 0.4 of its atom's shortest bond, so a change in that bond at the face changes the value by that alone.", "The cut breaks 48.9 Ti–Ti (2.75 to 3.23 Å) bonds per nm², for the two new faces together.", "The slab is bare and stoichiometric. A learned potential (PET-OMat) chose its cut and starting positions, from which r²SCAN relaxed it. A reconstruction may have been missed, and no other thickness was tried.", "The remaining notes are on the crystal's structure and ground state.", "A non-collinear magnetic order, of which none was calculated, may be lower.", "r²SCAN can give a metal moments that are too large, or that the real one lacks, and can choose the wrong order."], "caution": "The crystal's structure or ground state is in some doubt; see the notes after the results.", "values": {"surface_energy_J_per_m2": 1.8, "work_function_eV": 4.01, "tensile_surface_stress_averaged_over_directions_N_per_m": 1.3, "outer_atoms_move_out_from_slab_middle_A": {"Ti": -0.11}, "moment_within_spheres_of_topmost_atoms_μB": {"Ti": 0.91}, "their_moment_within_spheres_in_the_crystal_μB": {"Ti": 0.78}}, "measured": ["Measured on Ti (P63/mmc): mean surface energy 1.7 J/m².", "Measured on Ti (phase not stated): mean surface energy 1.69 J/m² (solid-vapor, at the melting point).", "Measured on Ti (hcp, P63/mmc): work function 4.33 eV.", "Measured on Ti (P63/mmc): work function 4.14 eV (mean of literature values, contact potential).", "Measured on Ti (P63/mmc): work function 4.3 eV."], "structure": {"cell": {"a": 3.405, "b": 4.309, "c": 4.805}, "sites": [["Ti", "4a", 0, 0, 0]], "relaxed_in": "r²SCAN", "starting_structure": "a calculated one from the Materials Project", "slab": {"atoms": 14, "thickness_A": 15.1, "surface_cell": {"a": 3.41, "b": 4.8, "gamma": 90.0}}}, "ground_state": {"method": "r²SCAN", "program": "dft", "energy_above_hull_meV_per_atom": 81, "magnetic_order": "antiferromagnetic"}, "notes_on_the_results": {"notes": ["The remaining notes are on the crystal's structure and ground state.", "The crystal's relaxation began in space group Im-3m with 1 atom in the primitive cell, and didn't keep that symmetry.", "The crystal lies 81 meV per atom above another structure of this formula, one from the Materials Project in space group P6/mmm.", "Against the structure on which the magnetic orders were first compared, the lowest one's relaxation strains the crystal by up to 7.8%."]}, "run_times": {"this_property": ["The learned potential PET-OMat, first guess at the structure, which DFT may not use (2 atoms): 12 s on 4 vCPUs (AMD EPYC).", "The learned potential PET-OMat, screening and relaxations of candidate slabs, 4 runs (at most 96 atoms): from 14 s (1 face) to 65 s (12 faces) on 16 vCPUs (Intel Xeon), summing to 2.1 min.", "r²SCAN relaxation in a fixed cell, 3 runs (spin-polarised, cell with vacuum): from 20 s (14 atoms, 88 k-points, 4 steps) to 54 s (14 atoms, 98 k-points, 10 steps) on 16 vCPUs (AMD EPYC), summing to 98 s.", "r²SCAN single point, 3 runs (spin-polarised, cell with vacuum): from 32 s (14 atoms, 192 k-points) to 51 s (14 atoms, 200 k-points) on 16 vCPUs (AMD EPYC), summing to 2.0 min.", "r²SCAN single point, 3 runs (2 atoms, spin-polarised): from 20 s to 58 s (both of those: 5,600 k-points) on 4 vCPUs (AMD EPYC), summing to 1.9 min.", "Together these used 1.7 vCPU-hours.", "These runs were for 3 cuts of its faces together."]}}